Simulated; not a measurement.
{"series": "surface segregation, as the cover changes (dopant: Bi; crystal: Si; face: (110))", "what_changes": "the cover", "about": "These values are gathered from the members' own records, and the series may have further members that aren't given here. A pair of members is compared in the methods that have both. The methods disagree on it if two put it in opposite orders, each by more than any stated margin, and it's otherwise too close to tell if one is within that margin. Signs are counted likewise. A percentage is null where the mean size is within the margin. Agreement between methods doesn't show that they're right.", "quantities": [{"quantity": "the segregation energy from a deep layer to the lowest site in the outermost layer of the atoms that it replaces, with any cover left in place, in eV", "methods_and_checks": ["Plane-wave PAW DFT on slabs in the DFT code, with no zero-point terms. The structures were relaxed with r²SCAN+rVV10, and any other method is a single point on those. This sort of step missed our check against measurements. Against 6 measured segregation enthalpies on Si(001) and Ge(001), r²SCAN+rVV10 was off by 0.29 eV on average (53% of their mean size), and too low in 4. On the same structures the error was 0.30 eV (53%) in HSE06-D3(BJ), 0.26 eV (47%) in rev-vdW-DF2, 0.28 eV (51%) in RPBE. Of 9 differences over 0.3 eV between those cases, r²SCAN+rVV10 had the right sign in 8, and was off by 0.39 eV (72%) on average. The references are all one laboratory's, from growth that may not have reached equilibrium, and no compound was checked. RPBE has no dispersion term, so can put a state that dispersion binds, as it does a large adsorbed molecule, far too high. The methods' agreement is therefore also counted without it. "], "members": [{"member": "Cl", "note": "On a finer k-mesh, r²SCAN+rVV10 gives -0.14 eV. The program warned of one of its states in HSE06-D3(BJ).", "r²SCAN+rVV10": -0.22, "HSE06-D3(BJ)": -0.04, "rev-vdW-DF2": -0.32, "RPBE": -0.41}, {"member": "H", "note": "On a finer k-mesh, r²SCAN+rVV10 gives 0.17 eV. The program warned of one of its states in HSE06-D3(BJ).", "r²SCAN+rVV10": 0.09, "HSE06-D3(BJ)": 0.25, "rev-vdW-DF2": 0.04, "RPBE": -0.05}], "agreement": {"margin": 0.03, "all methods but RPBE": {"on_each_member's_sign": {"agree": 2, "disagree": 0}, "on_each_pair's_order": {"agree": 1, "disagree": 0}}, "all methods": {"on_each_member's_sign": {"agree": 1, "disagree": 1}, "on_each_pair's_order": {"agree": 1, "disagree": 0}}, "HSE06-D3(BJ) against r²SCAN+rVV10": {"on_each_member's_sign": {"agree": 2, "disagree": 0}, "on_each_pair's_order": {"agree": 1, "disagree": 0}, "mean_difference": 0.17, "mean_absolute_difference_as_percent_of_the_mean_size": 109.7, "mean_absolute_difference_in_changes_between_members_as_percent_of_their_mean_size": 6.5}, "rev-vdW-DF2 against r²SCAN+rVV10": {"on_each_member's_sign": {"agree": 2, "disagree": 0}, "on_each_pair's_order": {"agree": 1, "disagree": 0}, "mean_difference": -0.075, "mean_absolute_difference_as_percent_of_the_mean_size": 48.4, "mean_absolute_difference_in_changes_between_members_as_percent_of_their_mean_size": 16.1}, "RPBE against r²SCAN+rVV10": {"on_each_member's_sign": {"agree": 1, "disagree": 1}, "on_each_pair's_order": {"agree": 1, "disagree": 0}, "mean_difference": -0.165, "mean_absolute_difference_as_percent_of_the_mean_size": 106.5, "mean_absolute_difference_in_changes_between_members_as_percent_of_their_mean_size": 16.1}}}, {"quantity": "the segregation energy from a deep layer to the lowest site in the second outermost layer of the atoms that it replaces, with any cover left in place, in eV", "methods_and_checks": ["Plane-wave PAW DFT on slabs in the DFT code, with no zero-point terms. The structures were relaxed with r²SCAN+rVV10, and any other method is a single point on those. This sort of step missed our check against measurements. Against 6 measured segregation enthalpies on Si(001) and Ge(001), r²SCAN+rVV10 was off by 0.29 eV on average (53% of their mean size), and too low in 4. On the same structures the error was 0.30 eV (53%) in HSE06-D3(BJ), 0.26 eV (47%) in rev-vdW-DF2, 0.28 eV (51%) in RPBE. Of 9 differences over 0.3 eV between those cases, r²SCAN+rVV10 had the right sign in 8, and was off by 0.39 eV (72%) on average. The references are all one laboratory's, from growth that may not have reached equilibrium, and no compound was checked. RPBE has no dispersion term, so can put a state that dispersion binds, as it does a large adsorbed molecule, far too high. The methods' agreement is therefore also counted without it. "], "members": [{"member": "Cl", "note": "On a finer k-mesh, r²SCAN+rVV10 gives 0.03 eV. The program warned of one of its states in HSE06-D3(BJ).", "r²SCAN+rVV10": -0.05, "HSE06-D3(BJ)": 0.11, "rev-vdW-DF2": -0.12, "RPBE": -0.16}, {"member": "H", "note": "On a finer k-mesh, r²SCAN+rVV10 gives 0.06 eV. The program warned of one of its states in HSE06-D3(BJ).", "r²SCAN+rVV10": 0.02, "HSE06-D3(BJ)": 0.09, "rev-vdW-DF2": -0.01, "RPBE": -0.01}], "agreement": {"margin": 0.03, "all methods but RPBE": {"on_each_member's_sign": {"agree": 0, "disagree": 1, "too_close_to_tell": 1}, "on_each_pair's_order": {"agree": 0, "disagree": 0, "too_close_to_tell": 1}}, "all methods": {"on_each_member's_sign": {"agree": 0, "disagree": 1, "too_close_to_tell": 1}, "on_each_pair's_order": {"agree": 0, "disagree": 0, "too_close_to_tell": 1}}, "HSE06-D3(BJ) against r²SCAN+rVV10": {"on_each_member's_sign": {"agree": 0, "disagree": 1, "too_close_to_tell": 1}, "on_each_pair's_order": {"agree": 0, "disagree": 0, "too_close_to_tell": 1}, "mean_difference": 0.115, "mean_absolute_difference_as_percent_of_the_mean_size": 328.6, "mean_absolute_difference_in_changes_between_members_as_percent_of_their_mean_size": 128.6}, "rev-vdW-DF2 against r²SCAN+rVV10": {"on_each_member's_sign": {"agree": 1, "disagree": 0, "too_close_to_tell": 1}, "on_each_pair's_order": {"agree": 1, "disagree": 0}, "mean_difference": -0.05, "mean_absolute_difference_as_percent_of_the_mean_size": 142.9, "mean_absolute_difference_in_changes_between_members_as_percent_of_their_mean_size": 57.1}, "RPBE against r²SCAN+rVV10": {"on_each_member's_sign": {"agree": 1, "disagree": 0, "too_close_to_tell": 1}, "on_each_pair's_order": {"agree": 1, "disagree": 0}, "mean_difference": -0.07, "mean_absolute_difference_as_percent_of_the_mean_size": 200.0, "mean_absolute_difference_in_changes_between_members_as_percent_of_their_mean_size": 114.3}}}, {"quantity": "the segregation energy from a deep layer to a bare top site, whose covering atom goes to the gas as half a molecule, in eV", "methods_and_checks": ["Plane-wave PAW DFT on slabs in the DFT code, with no zero-point terms. The structures were relaxed with r²SCAN+rVV10, and any other method is a single point on those. This sort of step missed our check against measurements. Against 6 measured segregation enthalpies on Si(001) and Ge(001), r²SCAN+rVV10 was off by 0.29 eV on average (53% of their mean size), and too low in 4. On the same structures the error was 0.30 eV (53%) in HSE06-D3(BJ), 0.26 eV (47%) in rev-vdW-DF2, 0.28 eV (51%) in RPBE. Of 9 differences over 0.3 eV between those cases, r²SCAN+rVV10 had the right sign in 8, and was off by 0.39 eV (72%) on average. The references are all one laboratory's, from growth that may not have reached equilibrium, and no compound was checked. RPBE has no dispersion term, so can put a state that dispersion binds, as it does a large adsorbed molecule, far too high. The methods' agreement is therefore also counted without it. "], "members": [{"member": "Cl", "note": "On a finer k-mesh, r²SCAN+rVV10 gives -0.03 eV. The program warned of one of its states in HSE06-D3(BJ).", "r²SCAN+rVV10": -0.11, "HSE06-D3(BJ)": -0.11, "rev-vdW-DF2": -0.26, "RPBE": -0.73}, {"member": "H", "note": "On a finer k-mesh, r²SCAN+rVV10 gives -1.43 eV. The program warned of one of its states in HSE06-D3(BJ).", "r²SCAN+rVV10": -1.51, "HSE06-D3(BJ)": -1.44, "rev-vdW-DF2": -1.53, "RPBE": -1.65}], "agreement": {"margin": 0.03, "all methods but RPBE": {"on_each_member's_sign": {"agree": 2, "disagree": 0}, "on_each_pair's_order": {"agree": 1, "disagree": 0}}, "all methods": {"on_each_member's_sign": {"agree": 2, "disagree": 0}, "on_each_pair's_order": {"agree": 1, "disagree": 0}}, "HSE06-D3(BJ) against r²SCAN+rVV10": {"on_each_member's_sign": {"agree": 2, "disagree": 0}, "on_each_pair's_order": {"agree": 1, "disagree": 0}, "mean_difference": 0.035, "mean_absolute_difference_as_percent_of_the_mean_size": 4.3, "mean_absolute_difference_in_changes_between_members_as_percent_of_their_mean_size": 5.0}, "rev-vdW-DF2 against r²SCAN+rVV10": {"on_each_member's_sign": {"agree": 2, "disagree": 0}, "on_each_pair's_order": {"agree": 1, "disagree": 0}, "mean_difference": -0.085, "mean_absolute_difference_as_percent_of_the_mean_size": 10.5, "mean_absolute_difference_in_changes_between_members_as_percent_of_their_mean_size": 9.3}, "RPBE against r²SCAN+rVV10": {"on_each_member's_sign": {"agree": 2, "disagree": 0}, "on_each_pair's_order": {"agree": 1, "disagree": 0}, "mean_difference": -0.38, "mean_absolute_difference_as_percent_of_the_mean_size": 46.9, "mean_absolute_difference_in_changes_between_members_as_percent_of_their_mean_size": 34.3}}}]}